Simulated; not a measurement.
{"material": "amorphous Zr₀.₈Sr₀.₂O₁.₈ on monolayer MoS₂", "family": "amorphous insulators on monolayer channels", "design": {"channel": "MoS2", "host": "Zr", "guest": "Sr", "share": 0.2, "nitrogen": 0}, "what": "one cell of amorphous Zr₀.₈Sr₀.₂O₁.₈", "formula": "Sr7Zr28O63", "method": "Quenched from the melt with the learned potential PET-MAD, which also gave the vibrations, and relaxed with its cell in r²SCAN (our DFT code). The gap with vibrations is from one snapshot, so its difference from the gap at rest is noisy. A gap is at Γ. It passes over one filled level for every 20 anions, and up to as many empty ones that are spread over fewer than ten atoms. The optical permittivity is from r²SCAN in VASP.", "check_against_measurements": {"summary": "This method failed its check, against 20 barriers for holes by photoemission on MoS₂ and WS₂ of one or more layers. A change of insulator was 1.31 eV off (root mean square), where 0.5 was allowed and predicting no change gives 1.28. The values were 1.0 eV off, and the worst, one each of TiO₂ and ZnO, 2.5 eV. Three changes of channel on silica were 0.95 eV off, against 0.57. Six conduction edges by internal photoemission were from 0.4 eV too low to 1.4 eV too high. These figures are from before hydrogen was tethered to the anions in the melt. The channel's gap, which the barrier for electrons subtracts, is unchecked, as are the density, the permittivity and the bonds.", "properties": {}}, "caveats": ["By our own rule, a cell is partly crystallised if its cations' strongest Bragg peak is over half a perfect crystal's. Glassy ones have 0.15 to 0.4 of it, and some lie between.", "The hybrid's gaps of these glasses can miss those of real films by about 2 eV either way. Silica's is 9.9 eV against a measured 8.9 (Afanas'ev and Stesmans, 2000)."], "quench_ps": 13.8, "partly_crystallised": false, "density_g_cm3": 4.967, "optical_permittivity_zz": 3.94, "gap_ev": {"r2scan": 4.318, "hse06": 5.411, "dielectric_dependent_pbe0": 6.216, "dielectric_dependent_pbe0_with_vibrations": 5.969}, "cations": {"Sr": {"anions_around": 6.857, "median_bond_angstrom": 2.589}, "Zr": {"anions_around": 6.107, "median_bond_angstrom": 2.107}}, "largest_force_left_ev_angstrom": 0.033, "structure_from_learned_potential": {"lattice_angstrom": [[11.195, 0.0, 0.0], [0.0, 11.195, 0.0], [0.0, 0.0, 11.195]], "sites_fractional": [["O", 0.966, 0.5621, 0.034], ["Zr", 0.5376, 0.6058, 0.0223], ["O", 0.8435, 0.7322, 0.5496], ["O", 0.7399, 0.9903, 0.1263], ["Zr", 0.4866, 0.95, 0.6269], ["Zr", 0.2127, 0.9739, 0.853], ["O", 0.721, 0.6473, 0.9977], ["Zr", 0.8577, 0.8123, 0.3933], ["O", 0.2058, 0.3234, 0.961], ["O", 0.0312, 0.8633, 0.4796], ["Zr", 0.5581, 0.2599, 0.4851], ["O", 0.1746, 0.3672, 0.5065], ["O", 0.9301, 0.0901, 0.5711], ["O", 0.6087, 0.5265, 0.636], ["O", 0.503, 0.1782, 0.3272], ["Zr", 0.0327, 0.049, 0.4175], ["Zr", 0.9991, 0.7793, 0.6436], ["Zr", 0.031, 0.4697, 0.5497], ["O", 0.3225, 0.0932, 0.9433], ["Zr", 0.2597, 0.2052, 0.0961], ["O", 0.5375, 0.0419, 0.784], ["O", 0.8761, 0.4289, 0.4756], ["Zr", 0.513, 0.3474, 0.1993], ["Sr", 0.018, 0.2498, 0.8686], ["O", 0.321, 0.8541, 0.9946], ["O", 0.4266, 0.3661, 0.5484], ["O", 0.4562, 0.1132, 0.5433], ["O", 0.912, 0.8319, 0.0743], ["O", 0.0573, 0.6141, 0.65], ["Zr", 0.4707, 0.5399, 0.5148], ["O", 0.6722, 0.8694, 0.9142], ["O", 0.6532, 0.2495, 0.886], ["Sr", 0.2332, 0.7356, 0.4342], ["O", 0.878, 0.0785, 0.9409], ["O", 0.7271, 0.2059, 0.4156], ["O", 0.5251, 0.4891, 0.8827], ["O", 0.6904, 0.2757, 0.6295], ["O", 0.8628, 0.3084, 0.0237], ["O", 0.4042, 0.5076, 0.0904], ["Zr", 0.3258, 0.7093, 0.777], ["Zr", 0.639, 0.4013, 0.7655], ["Zr", 0.9567, 0.0064, 0.1016], ["Sr", 0.0466, 0.727, 0.9374], ["O", 0.9835, 0.2231, 0.3762], ["O", 0.3738, 0.8971, 0.7682], ["O", 0.9002, 0.8156, 0.779], ["Zr", 0.4809, 0.1783, 0.8906], ["O", 0.1444, 0.7173, 0.1612], ["Zr", 0.7357, 0.1585, 0.0242], ["Zr", 0.0314, 0.5812, 0.208], ["O", 0.4867, 0.7198, 0.8698], ["O", 0.5652, 0.9629, 0.3395], ["O", 0.4062, 0.3111, 0.7933], ["O", 0.3606, 0.649, 0.6156], ["O", 0.1453, 0.0991, 0.7614], ["O", 0.2116, 0.0799, 0.442], ["O", 0.299, 0.0537, 0.1956], ["Zr", 0.8076, 0.481, 0.0289], ["Sr", 0.7389, 0.5395, 0.3509], ["O", 0.7772, 0.4721, 0.8406], ["O", 0.7147, 0.78, 0.2678], ["O", 0.3263, 0.3058, 0.2413], ["Sr", 0.2695, 0.2213, 0.6261], ["O", 0.3439, 0.5535, 0.3776], ["O", 0.9182, 0.6781, 0.3008], ["O", 0.1126, 0.4097, 0.2079], ["O", 0.0766, 0.1775, 0.1033], ["Sr", 0.7757, 0.9995, 0.7538], ["Zr", 0.8613, 0.2536, 0.5392], ["O", 0.6367, 0.4776, 0.1275], ["O", 0.431, 0.2827, 0.039], ["O", 0.0679, 0.9644, 0.2459], ["O", 0.6389, 0.8762, 0.6303], ["O", 0.5629, 0.4097, 0.3692], ["Zr", 0.3752, 0.0351, 0.3677], ["O", 0.8599, 0.1454, 0.1869], ["Zr", 0.9636, 0.292, 0.2023], ["O", 0.8765, 0.4514, 0.2106], ["Zr", 0.7374, 0.8138, 0.078], ["O", 0.8419, 0.9879, 0.3634], ["O", 0.5577, 0.6649, 0.4119], ["O", 0.101, 0.5546, 0.3883], ["O", 0.9812, 0.3308, 0.66], ["O", 0.5395, 0.7761, 0.1094], ["Zr", 0.5293, 0.7948, 0.2975], ["Zr", 0.2235, 0.8821, 0.1453], ["Zr", 0.2329, 0.4227, 0.3494], ["Zr", 0.4959, 0.9069, 0.9314], ["O", 0.2574, 0.5782, 0.8712], ["Sr", 0.7049, 0.6995, 0.75], ["O", 0.558, 0.0606, 0.0132], ["O", 0.3488, 0.844, 0.2741], ["O", 0.1608, 0.8099, 0.761], ["O", 0.3863, 0.892, 0.4883], ["Zr", 0.3439, 0.4284, 0.9286], ["O", 0.6517, 0.2331, 0.1692], ["Zr", 0.6948, 0.0858, 0.2871], ["O", 0.1069, 0.9474, 0.9999]]}, "structure_after_r2scan": {"lattice_angstrom": [[11.12, 0.021, -0.042], [0.021, 11.43, 0.013], [-0.042, 0.013, 10.983]], "sites_fractional": [["O", 0.9728, 0.5601, 0.0351], ["Zr", 0.5396, 0.6082, 0.0231], ["O", 0.845, 0.7266, 0.5431], ["O", 0.7438, 0.9905, 0.125], ["Zr", 0.4888, 0.9526, 0.6238], ["Zr", 0.213, 0.9711, 0.8502], ["O", 0.724, 0.6492, 0.0011], ["Zr", 0.866, 0.8126, 0.3887], ["O", 0.21, 0.3248, 0.9547], ["O", 0.033, 0.8636, 0.4842], ["Zr", 0.5523, 0.2609, 0.4829], ["O", 0.1627, 0.3643, 0.5185], ["O", 0.926, 0.0914, 0.5772], ["O", 0.6039, 0.517, 0.6291], ["O", 0.5019, 0.1778, 0.3247], ["Zr", 0.0287, 0.0502, 0.4252], ["Zr", 0.9995, 0.7714, 0.6458], ["Zr", 0.0239, 0.4691, 0.5583], ["O", 0.3214, 0.0966, 0.9362], ["Zr", 0.2617, 0.2074, 0.0953], ["O", 0.5406, 0.0413, 0.7825], ["O", 0.8712, 0.4253, 0.4772], ["Zr", 0.5154, 0.3507, 0.1961], ["Sr", 0.0183, 0.2464, 0.87], ["O", 0.3209, 0.8589, 0.9944], ["O", 0.4016, 0.3662, 0.5148], ["O", 0.4535, 0.1161, 0.545], ["O", 0.9146, 0.8355, 0.0738], ["O", 0.0475, 0.6076, 0.6673], ["Zr", 0.467, 0.5376, 0.5057], ["O", 0.6741, 0.8691, 0.912], ["O", 0.6536, 0.2504, 0.8856], ["Sr", 0.2343, 0.7352, 0.4281], ["O", 0.8789, 0.0816, 0.9387], ["O", 0.7219, 0.2002, 0.4191], ["O", 0.5271, 0.4961, 0.8807], ["O", 0.6832, 0.2774, 0.6285], ["O", 0.8642, 0.3109, 0.0262], ["O", 0.41, 0.5034, 0.0903], ["Zr", 0.3285, 0.7097, 0.7745], ["Zr", 0.6363, 0.3989, 0.767], ["Zr", 0.9552, 0.008, 0.1026], ["Sr", 0.0485, 0.725, 0.9401], ["O", 0.9788, 0.2201, 0.3807], ["O", 0.3764, 0.8964, 0.7663], ["O", 0.8994, 0.8121, 0.7801], ["Zr", 0.4821, 0.1756, 0.887], ["O", 0.1472, 0.7188, 0.1689], ["Zr", 0.7373, 0.1608, 0.0246], ["Zr", 0.0379, 0.5761, 0.2139], ["O", 0.4896, 0.7218, 0.8688], ["O", 0.5638, 0.9648, 0.346], ["O", 0.4209, 0.3149, 0.7849], ["O", 0.3607, 0.6466, 0.6113], ["O", 0.1419, 0.0933, 0.7578], ["O", 0.2091, 0.0854, 0.4429], ["O", 0.2962, 0.0559, 0.1935], ["Zr", 0.8117, 0.4828, 0.0299], ["Sr", 0.7409, 0.5451, 0.3541], ["O", 0.7758, 0.4725, 0.8411], ["O", 0.7162, 0.7844, 0.2696], ["O", 0.328, 0.3077, 0.2404], ["Sr", 0.2653, 0.2193, 0.6285], ["O", 0.3392, 0.5549, 0.368], ["O", 0.9201, 0.6775, 0.2945], ["O", 0.114, 0.4046, 0.2192], ["O", 0.0782, 0.1805, 0.1041], ["Sr", 0.782, 0.9948, 0.7506], ["Zr", 0.8577, 0.2542, 0.5412], ["O", 0.6407, 0.4791, 0.1266], ["O", 0.4339, 0.282, 0.035], ["O", 0.0665, 0.9637, 0.2491], ["O", 0.6395, 0.8734, 0.6271], ["O", 0.5693, 0.4095, 0.3679], ["Zr", 0.3723, 0.0381, 0.3674], ["O", 0.8605, 0.1462, 0.1872], ["Zr", 0.9638, 0.2926, 0.2046], ["O", 0.8804, 0.4523, 0.2145], ["Zr", 0.7404, 0.8152, 0.0776], ["O", 0.8418, 0.9869, 0.3648], ["O", 0.5515, 0.6648, 0.4069], ["O", 0.1014, 0.5518, 0.3994], ["O", 0.9713, 0.3298, 0.6678], ["O", 0.5403, 0.779, 0.1075], ["Zr", 0.5312, 0.8, 0.2977], ["Zr", 0.2204, 0.8838, 0.1467], ["Zr", 0.2387, 0.4158, 0.3637], ["Zr", 0.4981, 0.9074, 0.9308], ["O", 0.2666, 0.5789, 0.8716], ["Sr", 0.7017, 0.6967, 0.7456], ["O", 0.5589, 0.0611, 0.0133], ["O", 0.351, 0.8502, 0.2734], ["O", 0.1624, 0.807, 0.7597], ["O", 0.3773, 0.8972, 0.4923], ["Zr", 0.3498, 0.428, 0.9254], ["O", 0.6529, 0.2347, 0.1693], ["Zr", 0.6935, 0.0844, 0.2886], ["O", 0.106, 0.9491, 0.9986]]}, "run_times": ["r²SCAN and HSE06 on the channel in our DFT code, 2 runs (3 to 12 atoms): 8 to 30 s each on 16 vCPUs (AMD EPYC, Intel Xeon).", "melt, quench and vibrations of the glass with PET-MAD, 6 runs (98 atoms): 1,783 to 4,442 s each on 4 vCPUs (AMD EPYC).", "r²SCAN relaxation of the glass in our DFT code, 6 runs (98 atoms): 86 to 854 s each on 16 vCPUs (AMD EPYC).", "levels of the glass in our DFT code, once with HSE06 and twice with dielectric-dependent PBE0, 6 runs (98 atoms): 192 to 297 s each on 16 vCPUs (AMD EPYC, Intel Xeon).", "melt and quench of the film with PET-MAD, 16 runs (124 atoms): 1,060 to 4,736 s each on 4 vCPUs (AMD EPYC, Intel Xeon).", "relaxation of the sheet on the film with PET-MAD and D3, 16 runs (160 atoms): 455 to 1,430 s each on 4 vCPUs (AMD EPYC, Intel Xeon).", "r²SCAN+rVV10 relaxation of the stack in our DFT code, 16 runs (160 atoms): 55 to 274 s each on 16 vCPUs (AMD EPYC, Intel Xeon)."]}